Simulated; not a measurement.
{"formula": "La4O4SeS2", "space_group": "Amm2", "property": "infrared spectrum", "method": {"name": "r²SCAN, from the harmonic vibrations at Γ and the Born charges", "program": "dft", "known_error": "In our tests of r²SCAN on 200 measured infrared and Raman lines of 41 crystals, half of the frequencies were within 1.6% and nine in ten within 7%, soft ones worst, but no intensity was compared with a measurement."}, "notes": ["By symmetry, the optical modes are 3A2, seen in Raman spectra alone; and 10A1 + 10B1 + 7B2, seen in both Raman and infrared spectra.", "Only a few kinds of bond are examined in naming a mode's motion, so it may also stretch others.", "The lines are at their harmonic, transverse frequencies. Stability away from Γ wasn't calculated. Intensities are areas, averaged over directions and for a mole of the formula as it's written. A relative one has the largest as 100, and is null where symmetry forbids the line. Brackets give the direction of the field that is absorbed. Only the main shares of the kinetic energy are given.", "The remaining notes are on the crystal's structure and ground state.", "The gap in r²SCAN is typically 20 to 30% too narrow, by our tests."], "caution": "Some of these results are doubtful; see the notes after them.", "values": {"infrared_active_lines": 27, "strongest_line_cm-1": 284, "its_intensity_km_per_mol": 2236, "total_intensity_km_per_mol": 8183, "highest_polar_longitudinal_frequency_cm-1": 515, "lines": [{"frequency_cm-1": 62, "symmetry": "B1 (∥ a)", "relative_intensity": 4, "raman_active": true, "kinetic_energy": "S 36%, Se 35%, La 25%"}, {"frequency_cm-1": 85, "symmetry": "B2 (∥ b)", "relative_intensity": 1, "raman_active": true, "kinetic_energy": "La 47%, Se 42%"}, {"frequency_cm-1": 97, "symmetry": "A1 (∥ c)", "relative_intensity": 0, "raman_active": true, "kinetic_energy": "La 70%, Se 19%"}, {"frequency_cm-1": 100, "symmetry": "B1 (∥ a)", "relative_intensity": 2, "raman_active": true, "kinetic_energy": "La 86%"}, {"frequency_cm-1": 100, "symmetry": "A2", "relative_intensity": null, "raman_active": true, "kinetic_energy": "La 96%"}, {"frequency_cm-1": 112, "symmetry": "B2 (∥ b)", "relative_intensity": 6, "raman_active": true, "kinetic_energy": "La 50%, Se 46%"}, {"frequency_cm-1": 124, "symmetry": "B2 (∥ b)", "relative_intensity": 0, "raman_active": true, "kinetic_energy": "La 99%"}, {"frequency_cm-1": 129, "symmetry": "B1 (∥ a)", "relative_intensity": 1, "raman_active": true, "kinetic_energy": "La 94%"}, {"frequency_cm-1": 133, "symmetry": "B1 (∥ a)", "relative_intensity": 1, "raman_active": true, "kinetic_energy": "S 50%, Se 41%"}, {"frequency_cm-1": 134, "symmetry": "A1 (∥ c)", "relative_intensity": 7, "raman_active": true, "kinetic_energy": "Se 67%, La 32%"}, {"frequency_cm-1": 154, "symmetry": "B2 (∥ b)", "relative_intensity": 14, "raman_active": true, "kinetic_energy": "S 79%, La 21%"}, {"frequency_cm-1": 163, "symmetry": "A1 (∥ c)", "relative_intensity": 17, "raman_active": true, "kinetic_energy": "S 57%, La 39%"}, {"frequency_cm-1": 180, "symmetry": "B1 (∥ a)", "relative_intensity": 2, "raman_active": true, "kinetic_energy": "La 84%"}, {"frequency_cm-1": 192, "symmetry": "A1 (∥ c)", "relative_intensity": 3, "raman_active": true, "kinetic_energy": "La 74%, S 23%"}, {"frequency_cm-1": 199, "symmetry": "A1 (∥ c)", "relative_intensity": 0, "raman_active": true, "kinetic_energy": "La 98%"}, {"frequency_cm-1": 209, "symmetry": "A2", "relative_intensity": null, "raman_active": true, "kinetic_energy": "S 97%"}, {"frequency_cm-1": 232, "symmetry": "B1 (∥ a)", "relative_intensity": 5, "raman_active": true, "kinetic_energy": "S 82%"}, {"frequency_cm-1": 284, "symmetry": "B2 (∥ b)", "relative_intensity": 100, "raman_active": true, "kinetic_energy": "O 92%"}, {"frequency_cm-1": 288, "symmetry": "B1 (∥ a)", "relative_intensity": 81, "raman_active": true, "kinetic_energy": "O 85%"}, {"frequency_cm-1": 294, "symmetry": "A1 (∥ c)", "relative_intensity": 0, "raman_active": true, "kinetic_energy": "O 99%"}, {"frequency_cm-1": 311, "symmetry": "B1 (∥ a)", "relative_intensity": 31, "raman_active": true, "kinetic_energy": "O 95%"}, {"frequency_cm-1": 317, "symmetry": "A1 (∥ c)", "relative_intensity": 0, "raman_active": true, "kinetic_energy": "O 94%"}, {"frequency_cm-1": 334, "symmetry": "A2", "relative_intensity": null, "raman_active": true, "kinetic_energy": "O 99%"}, {"frequency_cm-1": 351, "symmetry": "B2 (∥ b)", "relative_intensity": 6, "raman_active": true, "kinetic_energy": "O 98%"}, {"frequency_cm-1": 394, "symmetry": "A1 (∥ c)", "relative_intensity": 4, "raman_active": true, "kinetic_energy": "S 97%", "motion": "stretches S–S"}, {"frequency_cm-1": 413, "symmetry": "B1 (∥ a)", "relative_intensity": 3, "raman_active": true, "kinetic_energy": "O 100%"}, {"frequency_cm-1": 416, "symmetry": "B2 (∥ b)", "relative_intensity": 6, "raman_active": true, "kinetic_energy": "O 99%"}, {"frequency_cm-1": 420, "symmetry": "A1 (∥ c)", "relative_intensity": 70, "raman_active": true, "kinetic_energy": "O 89%"}, {"frequency_cm-1": 446, "symmetry": "B1 (∥ a)", "relative_intensity": 0, "raman_active": true, "kinetic_energy": "O 95%"}, {"frequency_cm-1": 491, "symmetry": "A1 (∥ c)", "relative_intensity": 0, "raman_active": true, "kinetic_energy": "O 96%"}]}, "structure": {"cell": {"a": 8.531, "b": 4.068, "c": 13.026}, "sites": [["La", "2a", 0, 0, 0], ["La", "2b", 0.5, 0, 0.011], ["La", "4c", 0.2392, 0, 0.6866], ["O", "2a", 0, 0, 0.5892], ["O", "2b", 0.5, 0, 0.6118], ["O", "4c", 0.246, 0, 0.0866], ["Se", "2a", 0, 0, 0.3113], ["S", "4c", 0.3735, 0, 0.3504]], "relaxed_in": "r²SCAN", "starting_structure": "a calculated one, made by putting other elements into a structure from the Materials Project or the Crystallography Open Database and relaxing it with the learned potential PET-OMat"}, "ground_state": {"method": "r²SCAN", "program": "dft", "energy_above_hull_meV_per_atom": 2, "magnetic_order": "none"}, "notes_on_the_results": {"notes": ["The second strongest line, at 288 cm⁻¹, is 81% as strong as the strongest, so a small error could make them change places.", "The Born charges, as means over directions and each element's atoms, are 4.16 for La, −2.87 for O, −2.78 for Se and −1.18 for S. A line's dipole needn't follow from the mean Born charges, since their principal values run from −3.53 to −2.16 for Se and from −1.69 to −0.29 for S."]}, "run_times": {"this_property": ["r²SCAN DFPT Γ-point phonons, permittivity and Born charges with their ground state (11 atoms, 80 k-points, 300-point k-mesh for the density and further k-points of its own for the field's response): 3.6 min on 4 vCPUs (AMD EPYC)."]}}